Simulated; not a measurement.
{"formula": "VNiRuGe", "space_group": "I-4m2", "property": "orbital make-up of the electronic states", "method": {"name": "r²SCAN, with Löwdin's projections of the states", "program": "our DFT code", "known_error": "In our tests on 61 crystals, our DFT code and VASP agreed within 0.05 eV on a centre and 1 point on a share nine times in ten, but another choice of orbitals often changes a share by 10 to 60% of itself, and typically moves a centre by 0.1 eV, or by 0.3 for an early metal's d and 0.7 for a metal's p."}, "notes": ["Our DFT code projects the states on free atoms' orbitals, made orthogonal by Löwdin's method, and our own script averages over energy, so counts and shares are approximate.", "A shell's centre is the mean energy of the middle 80% of its filled states, over all its element's atoms, and its marks are the means around their 10% and 90% points. Its count includes its share of the bonds, so a formally empty shell has one too.", "Energies are from the Fermi level, and states are counted down to −12 eV, or −17 for V 3d, Ge 4s and Ge 4p. A shell may have gaps between its marks, so its centre is a mean and needn't be a level. Weight in a distant band can pull a mark far out, and the centre too.", "Densities of states are of both spins, and are converged to about 5%, except beside narrow peaks and in dips. Those at the Fermi level are averaged over about 0.1 eV, so beside a steep edge they take in its tail.", "The rest of the states lies in shells that aren't named, such as most elements' outer s, or in no orbital, as between the atoms. Most metals' empty p shells aren't projected on, so their neighbours' counts and shares take in part of that weight.", "The remaining notes are on the crystal's structure and ground state.", "r²SCAN can give a metal moments that are too large, or that the real one lacks, and can choose the wrong order."], "values": {"filled_shells": {"V 3d": {"electrons_per_atom": 3.9, "centre_eV": -2.51, "lower_mark_eV": -5.3, "upper_mark_eV": -0.5}, "Ni 3d": {"electrons_per_atom": 8.8, "centre_eV": -2.53, "lower_mark_eV": -4.3, "upper_mark_eV": -1.2}, "Ru 4d": {"electrons_per_atom": 7.5, "centre_eV": -3.19, "lower_mark_eV": -5.6, "upper_mark_eV": -1.3}, "Ge 4s": {"electrons_per_atom": 1.4, "centre_eV": -10.38, "lower_mark_eV": -11.4, "upper_mark_eV": -5.4}, "Ge 4p": {"electrons_per_atom": 3.1, "centre_eV": -4.82, "lower_mark_eV": -6.8, "upper_mark_eV": -1.7}}, "states_at_the_fermi_level_per_eV_per_atom": 0.29, "mean_states_per_eV_per_atom_in_ranges_from_the_fermi_level": {"−1.5 to 0 eV": 0.64, "−0.3 to 0 eV": 0.26, "0 to 0.3 eV": 0.69, "0 to 1.5 eV": 1.02}, "shares_at_the_fermi_level_percent": {"V 3d": 60, "Ru 4d": 15, "Ni 3d": 14, "Ge 4p": 5, "Ge 4s": 1, "the rest": 6}, "states_at_the_fermi_level_per_eV_per_atom_of_its_element": {"V 3d": 0.68, "Ni 3d": 0.16, "Ru 4d": 0.17, "Ge 4s": 0.017, "Ge 4p": 0.054}}, "structure": {"cell": {"a": 3.803, "c": 7.029}, "sites": [["V", "2a", 0, 0, 0], ["Ni", "2c", 0, 0.5, 0.25], ["Ru", "2d", 0, 0.5, 0.75], ["Ge", "2b", 0, 0, 0.5]], "relaxed_in": "r²SCAN", "starting_structure": "a calculated one from the Alexandria database"}, "ground_state": {"method": "r²SCAN", "program": "our DFT code", "energy_above_hull_meV_per_atom": 61, "magnetic_order": "ferromagnetic"}, "notes_on_the_results": {"notes": ["Within 1.5 eV of the Fermi level the density of states, per eV and atom and averaged over about 0.1 eV, is highest (1.32) at +0.35 eV. Within 1.5 eV of the Fermi level it is lowest (0.22) at −0.10 eV."]}, "run_times": {"this_property": ["Our DFT code, r²SCAN single point with density of states (4 atoms, 11×11×11 k-mesh, 20×20×20 k-mesh for the density of states, spin-polarised): 32 s on 16 vCPUs (AMD EPYC)."]}}